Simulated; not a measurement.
{"formula": "DyMg", "space_group": "Pm-3m", "property": "surface energy and work function", "of": {"face": "(1 1 1)", "terminations": ["Mg, with Dy at 1.09 Å beneath it as cut", "Dy, with Mg at 1.09 Å beneath it as cut"]}, "method": {"name": "r²SCAN on a slab", "program": "our DFT code", "known_error": "In our r²SCAN tests, work functions were 0.2 eV too low on average and up to 0.7 (37 faces of 16 crystals), and five elements' mean surface energies within 21% of measurement; compounds' are untested."}, "notes": ["The surface stress is rough: in our test on one face of a metal, it went from 0.8 to 1.9 N/m with the mesh and the thickness.", "The cut breaks 24.1 Dy–Mg (3.28 Å) and 12.1 Dy–Dy (3.79 Å) bonds per nm², for the two new faces together.", "The slab's two sides differ, so its energy and stress are their means, and any pair of numbers is in the order of the terminations.", "The slab is bare and stoichiometric. A learned potential (PET-OMat) chose its cut and starting positions, from which r²SCAN relaxed it, with its middle held. A reconstruction may have been missed, and no other thickness was tried.", "The remaining notes are on the crystal's structure and ground state.", "Dy is calculated as trivalent, with its 4f electrons held in the core, so their moment and levels are left out. Its PAW file is pslibrary's, regenerated with an added f projector that was set by agreement with VASP."], "caution": "The crystal's structure or ground state is in some doubt; see the notes after the results.", "structure": {"cell": {"a": 3.789}, "sites": [["Dy", "1a", 0, 0, 0], ["Mg", "1b", 0.5, 0.5, 0.5]], "relaxed_in": "r²SCAN", "starting_structure": "a measured one from the Crystallography Open Database", "slab": {"atoms": 14, "thickness_A": 15.3, "surface_cell": {"a": 5.36, "b": 5.36, "gamma": 60.0}}}, "values": {"mean_surface_energy_J_per_m2": 1.21, "work_function_eV": [3.47, 2.73], "mean_tensile_surface_stress_averaged_over_directions_N_per_m": 0.4, "outer_atoms_move_out_from_slab_middle_A": [{"Mg": -0.2}, {"Dy": -0.14}]}, "ground_state": {"method": "r²SCAN", "program": "our DFT code", "energy_above_hull_meV_per_atom": 0, "magnetic_order_without_4f_moments": "none"}, "notes_on_the_results": {"notes": ["Another cut of this face gives 1.18 J/m².", "The remaining notes are on the crystal's structure and ground state.", "Learned potentials relaxed some other structures of this formula and put them higher, and DFT didn't calculate them, so one may still be lower."]}, "run_times": {"this_property": ["The learned potential PET-OMat, first guess at the structure, which DFT may not use (2 atoms): 13 s on 4 vCPUs (Intel Xeon).", "The learned potential PET-OMat, screening and relaxations of candidate slabs, 3 runs (at most 112 atoms): from 19 s (1 face) to 47 s (8 faces) on 16 vCPUs, summing to 92 s.", "Our DFT code, r²SCAN relaxation in a fixed cell, 3 runs (cell with vacuum): from 15 s (14 atoms, 49 k-points, 4 steps) to 62 s (28 atoms, 28 k-points, 4 steps) on 16 vCPUs (Intel Xeon), summing to 1.7 min.", "Our DFT code, r²SCAN single point, 3 runs (cell with vacuum): from 12 s (14 atoms, 121 k-points) to 2.4 min (28 atoms, 66 k-points) on 16 vCPUs (Intel Xeon), summing to 3.2 min.", "Our DFT code, r²SCAN single point, 2 runs: 28 s (2 atoms, 3,630 k-points) and 74 s (4 atoms, 1,980 k-points) on 4 vCPUs (Intel Xeon).", "Our DFT code, r²SCAN single point, 3 runs: from 6 s (2 atoms, 4,050 k-points) to 31 s (8 atoms, 225 k-points, cell with vacuum) on 4 vCPUs (Intel Xeon 6975P-C), summing to 51 s.", "Our DFT code, r²SCAN relaxation in a fixed cell (8 atoms, 100 k-points, cell with vacuum, 3 steps): 18 s on 4 vCPUs (Intel Xeon 6975P-C).", "Together these used 1.9 vCPU-hours.", "These runs were for 4 cuts of its faces together."]}}